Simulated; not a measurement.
{"formula": "PN4H8Cl", "space_group": "Pbcn", "property": "spin–orbit splittings at the band edges", "method": {"name": "r²SCAN with spin–orbit coupling", "program": "dft", "known_error": "In our tests on 11 semiconductors with no atom heavier than tellurium, r²SCAN's split-off energies were typically 5% under the measured ones (in Carrier and Wei, arXiv:cond-mat/0403409), while its gaps are usually too narrow, and its spin splittings have had only one test against measurement (Sakano et al., arXiv:1205.3005)."}, "notes": ["The bands, and so the gap, were made self-consistent with spin–orbit coupling, with no atom moved.", "The crystal has an inversion, which with time reversal keeps every level twofold, so no band's spins are split.", "The remaining notes are on the crystal's structure and ground state.", "In a crystal of molecules, the gap in r²SCAN+rVV10 was typically 35 to 45% narrower than by G₀W₀ in our tests."], "caution": "The crystal's structure or ground state is in some doubt; see the notes after the results.", "values": {"r²SCAN_gap_without_the_coupling_eV": 5.53, "r²SCAN_gap_with_the_coupling_eV": 5.52, "valence_top_at": "Γ", "conduction_bottom_at": "Γ", "valence_spin_splitting_meV": 0, "valence_spin_splitting_coefficient_α_eV_Å": 0, "conduction_spin_splitting_meV": 0, "conduction_spin_splitting_coefficient_α_eV_Å": 0}, "structure": {"cell": {"a": 4.404, "b": 16.192, "c": 7.668}, "sites": [["P", "4c", 0, 0.128, 0.25], ["N", "8d", 0.1572, 0.1916, 0.1124], ["N", "8d", 0.1763, 0.0652, 0.3785], ["H", "8d", 0.2273, 0.2479, 0.1529], ["H", "8d", 0.2623, 0.1693, 0.0042], ["H", "8d", 0.2525, 0.0098, 0.3349], ["H", "8d", 0.2595, 0.084, 0.4955], ["Cl", "4c", 0, 0.3851, 0.25]], "relaxed_in": "r²SCAN+rVV10", "starting_structure": "a measured one from the Crystallography Open Database"}, "ground_state": {"method": "r²SCAN+rVV10", "program": "dft", "energy_above_hull_meV_per_atom": 17, "magnetic_order": "none"}, "notes_on_the_results": {"notes": ["Without the coupling, neither edge is a threefold level that lies clear of the other bands, so no split-off energy is given.", "The remaining notes are on the crystal's structure and ground state.", "Its volume ends 5% smaller and its cell's a ends 6% shorter than in the measured structure from which it began. The calculation leaves out thermal and zero-point expansion."]}, "run_times": {"this_property": ["r²SCAN single point (56 atoms, 16 k-points): 11 s on 4 vCPUs (AMD EPYC).", "r²SCAN single point (56 atoms, 80 k-points): 13 s on 16 vCPUs (AMD EPYC).", "r²SCAN single point with band energies, 2 runs (56 atoms, 16 k-points): 6 s (bands at 4 k-points) and 11 s (bands at 30 k-points) on 16 vCPUs (AMD EPYC).", "r²SCAN+SOC single point with band energies (56 atoms, 16 k-points, with a search for the band edges over many further k-points): 22 s on 16 vCPUs (AMD EPYC).", "Together these used 15 vCPU-minutes."]}}